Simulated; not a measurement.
{"formula": "In6WO12", "space_group": "R-3", "property": "band gap under pressure", "method": {"name": "r²SCAN, from cells of slightly less and more volume with the shape and atoms relaxed, at 0 K", "program": "dft", "known_error": "In our tests of r²SCAN on nine mostly stiff crystals without moments, the gap's dE/d ln V was on average 1.0 eV from the measured one and its dE/dP 7 meV per GPa, though a soft crystal's error per GPa can be many times that."}, "notes": ["The slopes leave out spin–orbit coupling, which can change them.", "The remaining notes are on the crystal's structure and ground state.", "The gap in r²SCAN is typically 20 to 30% too narrow, by our tests."], "caution": "Some of these results are doubtful; see the notes after them.", "values": {"gap_slope_with_pressure_meV_per_GPa": null, "gap_slope_with_log_volume_eV": null, "least_direct_gap_slope_with_log_volume_eV": -5.17, "hydrostatic_bulk_modulus_GPa": 174}, "structure": {"cell": {"a": 9.518, "c": 8.95}, "sites": [["In", "18f", 0.0331, 0.2493, 0.6442], ["W", "3a", 0, 0, 0], ["O", "18f", 0.0167, 0.1766, 0.8813], ["O", "18f", 0.0193, 0.2186, 0.3945]], "relaxed_in": "r²SCAN", "starting_structure": "a measured one from the Crystallography Open Database"}, "ground_state": {"method": "r²SCAN", "program": "dft", "energy_above_hull_meV_per_atom": 7, "band_gap_eV": 2.71, "band_gap_with_spin_orbit_eV": 2.71, "magnetic_order": "none"}, "notes_on_the_results": {"notes": ["With 2% less and more volume (steps of 0.02 in ln V), and the shape and atoms relaxed, the pressure changes by +3.63 and −3.34 GPa, which is a bulk modulus of 174 GPa. Each 1% of volume changes a by 0.36% and c by 0.28%.", "The r²SCAN gap changes by +154 meV when squeezed and by −196 meV when stretched. Those make no single slope, as the top of the valence bands moves to another k-point when squeezed. The squeezed side alone gives a dE/d ln V of −7.69 eV and the stretched side −9.78, and neither counts as a result.", "The least direct gap changes by +102 meV when squeezed and by −105 meV when stretched, so its dE/d ln V is −5.17 eV and its dE/dP is 29.7 meV per GPa."]}, "run_times": {"this_property": ["r²SCAN relaxation in a fixed cell, 5 runs (19 atoms, 160 k-points): from 13 s (2 steps) to 36 s (5 steps) on 16 vCPUs, summing to 1.7 min.", "r²SCAN single point with band energies, 3 runs (19 atoms, 54 k-points, bands at 39 k-points): 4 to 10 s each on 16 vCPUs, summing to 18 s.", "Together these used 31 vCPU-minutes."]}}